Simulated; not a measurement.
{"formula": "ScP3O9", "space_group": "Cc", "property": "dielectric response", "method": {"name": "r²SCAN perturbation theory, at 0 K", "program": "dft", "known_error": "In our tests against measurements, in r²SCAN, electronic permittivities under 5, in transition metals' compounds, were typically 10% off (4 crystals), and static ones under 20 were 4% off (85, mostly measured at room temperature)."}, "notes": ["The indices and the reflectance, at normal incidence, hold well below the gap and above the vibrations, and the polarisability is by Clausius and Mossotti's relation. A single permittivity is a mean over directions, and the single index and the reflectance follow from the mean electronic permittivity. The principal indices are listed lowest first, and the birefringence is their spread.", "Tensors have x along a and y in the plane of a and b, and a Born tensor is that of the atom at its site's listed position, with a row for each direction of the field. An element's sites are numbered in the structure's order.", "The listed frequencies are harmonic, at Γ and transverse, with each degenerate set given once. Stability away from Γ wasn't calculated.", "The static permittivity is for a cell that keeps its shape, so it leaves out any part from a piezoelectric strain.", "The remaining notes are on the crystal's structure and ground state.", "The gap in r²SCAN is typically 20 to 30% too narrow, by our tests."], "caution": "The crystal's structure or ground state is in some doubt; see the notes after the results.", "structure": {"cell": {"a": 13.619, "b": 6.569, "c": 9.718, "beta": 127.13}, "sites": [["Sc", "4a", 0, 0.2358, 0], ["P", "4a", 0.1439, 0.1044, 0.829], ["P", "4a", 0.2417, 0.4329, 0.7285], ["P", "4a", 0.3543, 0.0851, 0.6691], ["O", "4a", 0.0397, 0.1228, 0.8393], ["O", "4a", 0.1285, 0.0444, 0.2018], ["O", "4a", 0.1536, 0.4182, 0.0952], ["O", "4a", 0.1709, 0.323, 0.7908], ["O", "4a", 0.2599, 0.2615, 0.6295], ["O", "4a", 0.2692, 0.067, 0.0145], ["O", "4a", 0.3621, 0.4905, 0.3824], ["O", "4a", 0.3974, 0.0217, 0.3318], ["O", "4a", 0.4488, 0.1678, 0.653]], "relaxed_in": "r²SCAN", "starting_structure": "a calculated one from the Materials Cloud three-dimensional crystals database, as copied in the data set Massive Atomic Diversity"}, "values": {"static_permittivity": 6.3, "electronic_permittivity": 2.62, "ionic_permittivity": 3.68, "refractive_index": 1.62, "principal_refractive_indices": [1.61, 1.614, 1.632], "birefringence": 0.022, "reflectance_below_the_gap": 0.056, "electronic_polarisability_Å3_per_formula_unit": 14.5, "static_permittivity_tensor": [[6.37, 0, -0.03], [0, 6.47, 0], [-0.03, 0, 6.06]], "electronic_permittivity_tensor": [[2.66, 0, -0.02], [0, 2.61, 0], [-0.02, 0, 2.6]], "born_charges_e": [{"site": "Sc", "mean": 4.16, "tensor": [[4.31, 0.08, -0.51], [0.05, 4.07, -0.06], [0.52, -0.13, 4.1]]}, {"site": "P1", "mean": 3.94, "tensor": [[3.97, 0.61, 0.01], [-0.48, 3.8, -0.12], [-0.45, 0.15, 4.06]]}, {"site": "P2", "mean": 3.94, "tensor": [[3.92, -0.37, 0.29], [0.42, 4.36, 0.14], [0.08, -0.2, 3.56]]}, {"site": "P3", "mean": 3.94, "tensor": [[4.06, 0.09, 0.36], [0.06, 3.79, -0.37], [-0.63, 0.37, 3.97]]}, {"site": "O1", "mean": -1.74, "tensor": [[-2.7, 0.38, 0.62], [0.53, -1.16, -0.23], [0.57, -0.24, -1.34]]}, {"site": "O2", "mean": -1.74, "tensor": [[-1.21, 0.06, 0.05], [-0.13, -1.88, 1.01], [0.13, 1.01, -2.14]]}, {"site": "O3", "mean": -1.74, "tensor": [[-1.61, -0.67, -0.58], [-0.64, -1.95, -0.77], [-0.63, -0.74, -1.66]]}, {"site": "O4", "mean": -1.84, "tensor": [[-2.06, -1.14, 0.41], [-1.13, -2.37, 0.43], [0.52, 0.5, -1.08]]}, {"site": "O5", "mean": -1.83, "tensor": [[-1.98, 1.25, 0.19], [1.11, -2.38, -0.27], [0.38, -0.41, -1.11]]}, {"site": "O6", "mean": -1.85, "tensor": [[-1.21, 0.28, -0.67], [0.38, -1.39, 0.94], [-0.55, 0.9, -2.94]]}, {"site": "O7", "mean": -1.74, "tensor": [[-1.63, 0.57, -0.77], [0.68, -1.77, 0.78], [-0.7, 0.61, -1.82]]}, {"site": "O8", "mean": -1.75, "tensor": [[-1.17, -0.06, -0.02], [0.05, -1.84, -1.01], [0.15, -1.04, -2.24]]}, {"site": "O9", "mean": -1.76, "tensor": [[-2.69, -0.68, 0.62], [-0.64, -1.25, 0.29], [0.63, 0.2, -1.34]]}], "infrared_active_frequencies_cm-1": [76, 95, 98, 114, 114, 116, 127, 134, 141, 146, 176, 178, 201, 217, 221, 226, 228, 237, 261, 274, 275, 285, 298, 301, 306, 316, 318, 338, 339, 358, 364, 365, 379, 394, 395, 409, 427, 437, 454, 470, 476, 495, 505, 515, 530, 540, 542, 557, 564, 589, 594, 664, 698, 708, 736, 757, 784, 952, 997, 1014, 1050, 1080, 1082, 1124, 1133, 1137, 1166, 1171, 1205, 1213, 1223, 1224, 1231, 1240, 1335], "permittivity_that_each_adds": [0.0, 0.0, 0.0, 0.01, 0.02, 0.01, 0.0, 0.02, 0.0, 0.01, 0.02, 0.01, 0.0, 0.01, 0.07, 0.0, 0.01, 0.02, 0.05, 0.0, 0.01, 0.48, 0.0, 0.56, 0.15, 0.53, 0.06, 0.01, 0.0, 0.02, 0.01, 0.03, 0.04, 0.08, 0.08, 0.01, 0.01, 0.04, 0.0, 0.26, 0.0, 0.02, 0.06, 0.06, 0.01, 0.0, 0.07, 0.01, 0.0, 0.02, 0.0, 0.0, 0.02, 0.01, 0.01, 0.02, 0.0, 0.1, 0.01, 0.14, 0.02, 0.05, 0.14, 0.0, 0.0, 0.0, 0.0, 0.0, 0.01, 0.09, 0.04, 0.0, 0.04, 0.06, 0.0], "other_optical_frequencies_cm-1": [], "highest_polar_longitudinal_frequency_cm-1": 1336}, "ground_state": {"method": "r²SCAN", "program": "dft", "energy_above_hull_meV_per_atom": 8, "magnetic_order": "none"}, "notes_on_the_results": {"notes": ["Of the 3.68 that the ions add to the mean permittivity, 0.56 comes from the vibration at 301 cm⁻¹ (kinetic energy 57% Sc and 38% O), 0.53 from that at 316 cm⁻¹ (47% O and 46% Sc) and 0.48 from that at 285 cm⁻¹ (58% Sc and 35% O). The polar vibrations' mean frequency, weighted by what each adds and taken over inverse squares, is 353 cm⁻¹. That leaves out those under 176 cm⁻¹, which together add only 0.09.", "The lowest optical vibration's kinetic energy is 82% O and 12% P, and the highest one's 59% O and 41% P.", "The remaining notes are on the crystal's structure and ground state.", "The crystal lies 8 meV per atom above another structure of this formula, one from the Materials Project in space group I-43d."]}, "run_times": {"this_property": ["r²SCAN DFPT Γ-point phonons, permittivity and Born charges with their ground state (26 atoms, 36 k-points, further k-points of its own for the field's response): 69 s on 16 vCPUs (AMD EPYC)."]}}